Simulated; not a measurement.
{"formula": "BaSi4O9", "space_group": "P321", "property": "orbital make-up of the electronic states", "method": {"name": "r²SCAN, with Löwdin's projections of the states", "program": "our DFT code", "known_error": "In our tests on 61 crystals, our DFT code and VASP agreed within 0.05 eV on a centre and 1 point on a share nine times in ten, but another choice of orbitals often changes a share by 10 to 60% of itself, and typically moves a centre by 0.1 eV, or by 0.3 for an early metal's d and 0.7 for a metal's p."}, "notes": ["Our DFT code projects the states on free atoms' orbitals, made orthogonal by Löwdin's method, and our own script averages over energy, so counts and shares are approximate.", "A shell's centre is the mean energy of the middle 80% of its filled states, over all its element's atoms, and its marks are the means around their 10% and 90% points. Its count includes its share of the bonds, so a formally empty shell has one too.", "What a shell has below the lowest energy that is counted, as in the 2s bands of N, O and F, is left out, so its count can be short.", "Energies are from the valence-band top, and states are counted down to −12 eV, or −17 for Ba 5p. A shell may have gaps between its marks, so its centre is a mean and needn't be a level. Weight in a distant band can pull a mark far out, and the centre too.", "The shares of the highest filled and the lowest empty state are means over any states that are degenerate with them. Those within 0.3 eV can differ, since a flatter band nearby can outweigh that state.", "The rest of the states lies in shells that aren't named, such as most elements' outer s, or in no orbital, as between the atoms. At the lowest empty state it is so large that the named shells are a poor description. Most metals' empty p shells aren't projected on, so their neighbours' counts and shares take in part of that weight.", "The empty d shell of Ba is projected on for the shares, and not for the counts.", "The d shell of Ba is wide enough to take in part of the neighbours' states, so its weight in the filled states can be too high.", "These states are calculated without spin–orbit coupling, which would split Ba 5p.", "The remaining notes are on the crystal's structure and ground state.", "The measured crystal that matches it was made under high pressure, and may be only metastable at normal pressure.", "A real form can lie above another if it is made at high pressure or temperature. DFT can also misrank two forms, as r²SCAN puts rutile above anatase, and hcp Co above bcc.", "The gap in r²SCAN is typically 20 to 30% too narrow, by our tests."], "structure": {"cell": {"a": 11.266, "c": 4.487}, "sites": [["Ba", "3e", 0.3343, 0, 0], ["Si", "1a", 0, 0, 0], ["Si", "2d", "1/3", "2/3", 0.9032], ["Si", "3f", 0.8188, 0, 0.5], ["Si", "6g", 0.1477, 0.6649, 0.4125], ["O", "3f", 0.5289, 0, 0.5], ["O", "6g", 0.0713, 0.1491, 0.7657], ["O", "6g", 0.1114, 0.7863, 0.33], ["O", "6g", 0.186, 0.6018, 0.1308], ["O", "6g", 0.2586, 0.7406, 0.6759]], "relaxed_in": "r²SCAN", "starting_structure": "a measured one from the Crystallography Open Database"}, "values": {"filled_shells": {"Ba 5p": {"electrons_per_atom": 5.9, "centre_eV": -10.46, "lower_mark_eV": -10.6, "upper_mark_eV": -9.4}, "Si 3p": {"electrons_per_atom": 0.9, "centre_eV": -5.04, "lower_mark_eV": -7.2, "upper_mark_eV": -2.5}, "O 2p": {"electrons_per_atom": 5.2, "centre_eV": -3.03, "lower_mark_eV": -6.8, "upper_mark_eV": -0.6}}, "shares_within_0.3_eV_of_the_valence_band_top_percent": {"O 2p": 97, "Si 3p": 1, "Ba 5d": 1, "the rest": 2}, "shares_within_0.3_eV_of_the_conduction_band_bottom_percent": {"Ba 5d": 56, "O 2p": 4, "Si 3p": 2, "the rest": 38}, "shares_of_the_highest_filled_state_percent": {"O 2p": 97, "Ba 5d": 1, "Si 3p": 1, "the rest": 1}, "shares_of_the_lowest_empty_state_percent": {"Ba 5d": 44, "O 2p": 2, "Si 3p": 1, "the rest": 52}}, "ground_state": {"method": "r²SCAN", "program": "our DFT code", "energy_above_hull_meV_per_atom": 30, "magnetic_order": "none"}, "notes_on_the_results": {"notes": ["The highest energy at which Ba 5p holds most of the states is −10.32 eV, and the next band begins 0.95 eV above that.", "The remaining notes are on the crystal's structure and ground state.", "The crystal's relaxation began in space group P3 with 42 atoms in the primitive cell, and ended within 0.03 Å of the higher symmetry of space group P321.", "Another structure of this formula, one from the Materials Project in space group P-6c2, lies 21 meV per atom below the crystal."]}, "run_times": {"this_property": ["Our DFT code, r²SCAN single point with density of states, 2 runs (42 atoms, 54 k-points, 468-point k-mesh for the density of states): 85 s to 2.3 min each on 16 vCPUs.", "Of these, the runs added for the analysis of the shells used 36 vCPU-minutes.", "Of these, the runs added for the analysis of the band edges used 23 vCPU-minutes."]}}